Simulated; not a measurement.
{"formula": "KCaYCl6", "space_group": "P-31c", "property": "refractive index and optical absorption", "method": {"name": "r²SCAN+rVV10 by independent particles, moved to HSE06's gap, without excitons, local fields, phonons or spin–orbit coupling", "program": "dft", "known_error": "In our tests on 54 crystals with direct gaps over 1.2 eV, it missed the refractive index measured below the gap by 3% on average, while Abbe numbers were about a quarter too high, and absorption near the edge was often only half the measured."}, "notes": ["The onsets rest on HSE06's gap, which is too narrow in such halides, and leave out excitons, which lower a real edge and so take back part of that error. In our tests on five, that gap lay from 1.5 eV under the measured edge of absorption to 0.3 above it.", "The remaining notes are on the crystal's structure and ground state.", "The gap of a halide in r²SCAN+rVV10 is typically 25 to 35% too narrow, by our tests."], "values": {"refractive_index_at_long_wavelengths": 1.64, "electronic_permittivity": 2.68, "refractive_index_at_589_nm": 1.66, "refractive_index_at_589_nm_by_polarisation": {"across c": 1.66, "along c": 1.65}, "birefringence_at_long_wavelengths": 0.016, "birefringence_at_589_nm": 0.017, "abbe_number": 44, "onset_of_direct_absorption_at_1_per_μm_eV": 6.8, "onset_above_band_gap_eV": 0.08, "onset_of_direct_absorption_at_10_per_μm_eV": 6.9, "direct_absorption_at_589_nm_per_μm": 0, "efficiency_of_an_ideal_solar_cell_0.5_μm_thick_by_direct_absorption_percent": 0.0}, "structure": {"cell": {"a": 7.016, "c": 12.85}, "sites": [["K", "2b", 0, 0, 0], ["Ca", "2c", "1/3", "2/3", 0.25], ["Y", "2d", "2/3", "1/3", 0.25], ["Cl", "12i", 0.0092, 0.3724, 0.6335]], "relaxed_in": "r²SCAN+rVV10", "starting_structure": "a calculated one from the Alexandria database"}, "ground_state": {"method": "r²SCAN+rVV10", "program": "dft", "energy_above_hull_meV_per_atom": 20, "magnetic_order": "none"}, "notes_on_the_results": {"notes": ["Every transition is moved up by 0.95 eV, which makes the least direct gap 6.77 eV, as in HSE06. The band gap in HSE06 is 6.72 eV, and without phonons nothing is absorbed between the two.", "The transition across r²SCAN+rVV10's least direct gap, at M, is forbidden or nearly so: its Kane energy 2|p|²/m is under 0.01 eV. The first transition at that point whose mean Kane energy is 1 eV or more lies 0.38 eV higher.", "The polarisations' onsets lie close together: their spread, from where one reaches 1 per μm to where all do, is 0.02 eV.", "Up to 14 eV, the mean ε₂, smoothed by 0.1 eV, has peaks of 4.1 at 7.4 eV, 4.3 at 9.4 eV and 4.0 at 10.1 eV."]}, "run_times": {"this_property": ["HSE06 single point with band energies (18 atoms, 12 k-points, bands at 4 k-points): 36 s on 16 vCPUs (Intel Xeon).", "r²SCAN+rVV10 single point with independent-particle optics (18 atoms, 48 k-points, 196 bands, k·p interpolation between the k-points): 2.1 min on 4 vCPUs (Intel Xeon).", "r²SCAN+rVV10 single point with independent-particle optics (18 atoms, 48 k-points, 1 k-point for the optics, 79 empty bands): 55 s on 4 vCPUs (Intel Xeon).", "Together these used 22 vCPU-minutes."]}}